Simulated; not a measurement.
{"formula": "In7AlSb8", "space_group": "F-43m", "property": "pair of antisites", "of": {"defect": "Al and In on each other's sites", "charge": 0}, "method": {"name": "r²SCAN+rVV10 supercell, relaxed in a fixed cell", "program": "dft", "known_error": "It wasn't checked against measurement; in seven tests a larger cell changed it by up to 0.34 eV, and may change it by more where the two atoms aren't neighbours or leave their sites."}, "notes": ["Two nearby atoms of unlike elements, from among Al, In and Sb, were exchanged in a supercell of 64 atoms that repeats every 12.9 Å, and all atoms were relaxed in the fixed cell.", "Only the neutral defect was calculated, though in a crystal with a gap a charged one may cost less.", "An element's sites are numbered in the order in which the structure lists them.", "The values leave out spin–orbit coupling.", "The remaining notes are on the crystal's structure and ground state.", "The ground state's two gaps alone don't show whether spin–orbit coupling has inverted the bands.", "With spin–orbit coupling a gap in r²SCAN+rVV10 is usually too narrow, unless the bands are inverted, so it needn't be nearer the real one than the gap without."], "caution": "The crystal's structure or ground state is in some doubt; see the notes after the results.", "structure": {"cell": {"a": 12.947}, "sites": [["In", "4a", 0, 0, 0], ["In", "24g", 0.0008, 0.25, 0.25], ["Al", "4b", 0.5, 0.5, 0.5], ["Sb", "16e", 0.3792, 0.3792, 0.3792], ["Sb", "16e", 0.875, 0.875, 0.875]], "relaxed_in": "r²SCAN+rVV10", "starting_structure": "an ordered model of a disordered alloy, made by putting other elements into a structure from the Materials Project or the Crystallography Open Database and relaxing it with the learned potential PET-OMat"}, "values": {"energy_to_exchange_two_nearby_atoms_eV": -0.13}, "ground_state": {"method": "r²SCAN+rVV10", "program": "dft", "energy_above_hull_meV_per_atom": 5, "magnetic_order": "none"}, "notes_on_the_results": {"notes": ["The cheapest pair is Al–In1 (6.47 Å), whose exchange takes −0.13 eV. Since that is below zero, the crystal is lower with some atoms exchanged than in this order.", "The mean distance to the atoms that were nearest to each site goes from 2.71 to 2.83 Å with In on Al's site (4 Sb) and from 2.80 to 2.68 Å with Al on In1's site (4 Sb).", "The crystal's gap in r²SCAN+rVV10 is 0.34 eV, and the swap leaves no level deep in it, and no free electrons or holes.", "A learned potential (PET-OMat) gave DFT its first guesses, and found no other low minimum by pushing the atoms around this pair, leaving aside any in which it goes back. Also relaxed: Al–In2 (4.58 Å), 0.04 eV higher. Further pairs were relaxed only with that potential, which puts In2–Sb1 (2.83 Å), In1–Sb2 (2.80 Å), In2–Sb2 (2.81 Å) and 3 more higher, though it can misrank them.", "The remaining notes are on the crystal's structure and ground state.", "In r²SCAN+rVV10, a gap as narrow as this crystal's is often half the real one, or less."]}, "run_times": {"this_property": ["The learned potential PET-OMat, relaxations of a supercell with an antisite pair (64 atoms, 8 defect positions): 23 s on 16 vCPUs (Intel Xeon).", "r²SCAN+rVV10 relaxation in a fixed cell, 3 runs (64 atoms, 4 k-points, 4 steps): 26 to 32 s each on 16 vCPUs (AMD EPYC), summing to 86 s.", "r²SCAN+rVV10 single point, 6 runs (64 atoms): from 37 s (4 k-points, spin-polarised) to 1.8 min (3×3×3 k-mesh) on 16 vCPUs (AMD EPYC), summing to 5.6 min.", "r²SCAN+rVV10 single point, 2 runs (16 atoms): 13 s (16 k-points) and 23 s (108 k-points) on 4 vCPUs (AMD EPYC).", "Together these used 2.0 vCPU-hours.", "Its runs, timed or not, include those on the perfect crystal."]}}